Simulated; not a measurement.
{"formula": "Mo4Cr", "space_group": "I4/m", "property": "plasma frequency and Fermi velocity", "method": {"name": "r²SCAN", "program": "The DFT code and BoltzTraP2 26.3.1", "known_error": "In our tests on 28 metals, its plasma frequencies missed the measured ones by 13% in the median and were mostly too high, most of all in the magnets Fe and FeSn, at 1.7 and 2.6 times the measured."}, "notes": ["BoltzTraP2 interpolated the bands from 1400 irreducible k-points. The sums over the Fermi surface are at 300 K, without spin–orbit coupling. The plasma frequency is Drude's, unscreened. All electrons are taken to have one mean free path λ, which isn't calculated. Correlations that make electrons heavier are left out.", "These are the figures of the magnetic order that is given, and can change much with that order.", "The remaining notes are on the crystal's structure and ground state.", "r²SCAN puts the magnetic metals Cr, Fe and Co too low in energy beside many of their compounds, so one that has been made can seem unstable, most of all where that element is among its competing phases.", "r²SCAN can give a metal moments that are too large, or that the real one lacks, and can choose the wrong order."], "values": {"plasma_frequency_eV": 4.76, "rms_fermi_velocity_1e5_m_per_s": 5.81, "resistivity_times_mean_free_path_1e-16_ohm_m2": 13.7, "lowest_plasma_frequency_eV": 4.52, "highest_plasma_frequency_eV": 5.19, "resistivity_times_mean_free_path_along_best_axis_1e-16_ohm_m2": 11.9, "resistivity_times_mean_free_path_along_worst_axis_1e-16_ohm_m2": 14.9}, "structure": {"cell": {"a": 6.946, "c": 3.112}, "sites": [["Mo", "8h", 0.2009, 0.3984, 0], ["Cr", "2a", 0, 0, 0]], "relaxed_in": "r²SCAN", "starting_structure": "a calculated one from the Alexandria database"}, "ground_state": {"method": "r²SCAN", "program": "dft", "energy_above_hull_meV_per_atom": 97, "magnetic_order": "antiferromagnetic"}, "notes_on_the_results": {"notes": ["The plasma frequency is 4.52 eV in the ab plane and 5.19 along c, with a root mean square of 4.76. On their own k-mesh, these sums have 0.39 states per eV and atom at the Fermi level.", "The resistivity times λ is 14.9 × 10⁻¹⁶ Ω m² in the ab plane and 11.9 along c, with a harmonic mean of 13.7."]}, "run_times": {"this_property": ["r²SCAN single point with band energies, 9 runs (10 atoms, 550 k-points, spin-polarised): from 15 s (bands at 466 k-points) to 26 s (bands at 320 k-points) on 16 vCPUs (AMD EPYC), summing to 3.3 min.", "BoltzTraP2, band interpolation and Boltzmann transport, 4 runs (10 atoms): from 8 s (20 bands, 195 irreducible k-points) to 21 s (20 bands, 1,400 irreducible k-points) on 4 vCPUs (AMD EPYC), summing to 48 s.", "Together these used 55 vCPU-minutes."]}}